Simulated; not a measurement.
{"material": "anatase TiO₂ with 2 Ga for Ti and 1 O vacancy in 12 formula units, in the lowest arrangement found, stress-free", "wanted": "its permittivity, soft modes and gap, as a capacitor's dielectric", "series": ["anatase TiO₂ with 2 M for Ti and 1 O vacancy in 12 formula units, in the lowest arrangement found, stress-free: M changes", "anatase TiO₂ with n times 2 Ga for Ti and 1 O vacancy, in the lowest arrangement found, stress-free: the share changes"], "method": "Plane-wave PAW DFT in VASP 6.6.1 (a patched build, r10), at 0 K and without spin, in a neutral periodic cell, Ti₁₀Ga₂O₂₃. It has a cutoff of 600 eV, mostly the GW potentials, a correction for Pulay stress, and 16 k-points, moved a quarter of a step off Γ. The learned potential PET-MAD relaxed all 76 distinct arrangements of the added and missing atoms. It then searched for distortions from 222 shaken starts, and PBEsol relaxed its lowest 2 minima and went on from the lowest. The arrangements had two searches, of which the second and longer favoured symmetric ones, and replaced the first only if PBEsol put it 3 meV per formula unit lower. Each functional relaxed the atoms and the lattice itself, and went on downhill wherever a vibration at Γ was unstable, alone or with a strain, whose stiffness was taken from the learned potential. So only distortions with this cell's period were tried. Force constants are by central differences: along all 102 directions in PBEsol, and along the soft and polar ones (18 in r²SCAN+rVV10 and 19 in the LDA) in the others, with PBEsol's between the rest. Optical permittivities and Born charges are by perturbation theory, which VASP doesn't have for meta-GGAs. So each permittivity that is labelled r²SCAN+rVV10 has that functional's structure and forces, but PBEsol's optical part and Born charges on that structure. For fields of 1 MV/cm, the atoms are relaxed at fixed strain under the field's forces on their zero-field Born charges, with the symmetry that the field leaves. Gaps are on a finer mesh through Γ. A hybrid's is for the r²SCAN+rVV10 structure, as PBEsol's gap there plus the hybrid's change from it on a coarse mesh. The dielectric-dependent hybrid is PBE0 with its share of exact exchange set to 1 over PBEsol's mean optical permittivity there. In r²SCAN+rVV10 the force on an atom of Ga has a numerical ripple as it crosses the real-space grid. That was measured by sliding the whole crystal rigidly, at one k-point, and taken off the force constants, though some of it remains in the structure and in the values in a field. ", "definitions": "Permittivities are relative and at fixed strain, for one domain with classical ions at 0 K, and have no part from moving walls, hopping defects or carriers. a, b and c are the conventional axes of the ideal anatase structure, as this cell deforms them. Where it shears them, values along a, b and c are along the three perpendicular directions that lie nearest to them. A mean is a third of the trace. A numerical range is for every force constant being 0.1 eV/Å² stiffer or softer, and a permittivity is given as over a value where a direction that carries a dipole is too flat to resolve. The permittivity between two fields is the change in electric displacement over the change in field, each applied to the relaxed cell. An axis's soft mode is the lowest transverse vibration that gives at least a tenth of the ions' permittivity along it, or else the one that gives most. Where several give about a tenth, a slight change in the forces can change which that is. A negative frequency is an imaginary one. A polar distortion is one that allows a polarisation which the ions on their ideal sites wouldn't, and may be only a dopant's off-centring. Shifts are from the nearest ideal sites, less the anions' mean shift. Their polarisation has no part from the electrons, and includes that of the atoms that move around a dopant or vacancy, which isn't ferroelectricity. Space groups hold within 0.012 Å, and coordinations are Hoppe's effective ones. A cell's framework is the bonds of the cations on Ti's sites, up to 1.3 times each one's mean length. The cell counts as its phase while it keeps most of the ideal framework's bonds, gains few others, and keeps roughly its shape, so it may be tilted, distorted, or rebuilt around a dopant.", "known_errors": ["Against measurements, where the first method is judged by marks that were set beforehand. In these checks alone, a cell with any polar distortion counts as having a 1/ε of 0, since none of the measured crystals is ferroelectric.", "1/ε of rutile, anatase, SnO₂ and GeO₂ at room temperature, in r²SCAN+rVV10, PBEsol and the LDA: 7 values are off by a mean 27%, 31% and 21%, or with signs −23%, −31% and −19% (mark 20%). That misses.", "1/ε of rutile, titanates and BaZrO₃ under 50 K, in r²SCAN+rVV10, PBEsol and the LDA: 6 values are off by a mean 32%, 49% and 31%, or with signs −27%, −49% and −2.7% (mark 20%). That misses.", "1/ε between undoped oxides or their axes, in r²SCAN+rVV10, PBEsol and the LDA: 20 changes are off by 23%, 24% and 26% of their mean size (mark 50%); the sign is right in 20, 20 and 20 of 20 (mark 80%). That passes. Scored again afterwards, with each polar cell's own permittivity: 20 changes are off by 24%, 26% and 26% of their mean size; the sign is right in 20, 19 and 20 of 20.", "1/ε with doping or alloying, in rutile, perovskites and MgO, where Al in rutile has only a sign, in r²SCAN+rVV10, PBEsol and the LDA: 7 changes are off by 132%, 122% and 136% of their mean size (mark 50%); the sign is right in 8, 5 and 7 of 10 (mark 80%). That misses. Scored again afterwards, with each polar cell's own permittivity: 7 changes are off by 62%, 72% and 63% of their mean size; the sign is right in 8, 6 and 7 of 10.", "SrTiO₃'s permittivity between ±1 MV/cm at room temperature, from a fit that is probably extrapolated, and which of two directions in rutile a field lowers more, in r²SCAN+rVV10, PBEsol and the LDA: 1 value is off by 39%, 54% and 17%, or with signs 39%, 54% and 17% (mark 30%); the sign is right in 1, 1 and 1 of 1 (mark 100%). That misses.", "Undoped oxides' soft modes at room temperature, in r²SCAN+rVV10, PBEsol and the LDA: 11 values are off by a mean 17%, 27% and 15%, or with signs −14%, −27% and −9% (mark 15%). That misses.", "Undoped oxides' lattice constants at room temperature, in r²SCAN+rVV10, PBEsol and the LDA: 12 values are off by a mean 0.2%, 0.3% and 1.2%, or with signs −0.2%, −0.3% and −1.2% (mark 0.5%). That passes.", "Undoped oxides' optical permittivity, which for the first method is PBEsol's on its structure, in r²SCAN+rVV10, PBEsol and the LDA: 7 values are off by a mean 15%, 16% and 15%, or with signs 15%, 16% and 15% (mark 10%). That misses.", "Undoped oxides' gaps, mostly optical ones, in HSE06, the dielectric-dependent hybrid, r²SCAN+rVV10, PBEsol and the LDA: 18 values are off by a mean 8%, 6%, 29%, 42% and 40%, or with signs −2.6%, 3.0%, −29%, −42% and −40% (mark 10%); 11 changes are off by 38%, 20%, 38%, 48% and 43% of their mean size (mark 50%); the sign is right in 10, 11, 10, 9 and 10 of 11 (mark 80%). That passes.", "A ferroelectric cell's permittivity is that of one frozen domain. So a dopant or strain that makes it more polar can lower it here, and yet raise it at room temperature, by bringing the Curie point nearer. No such permittivity has a check against measurements.", "A finer k-mesh moved a soft mode's force constant by up to 0.1 eV/Å² in rutile, anatase and SrTiO₃, which is about 3% of a permittivity of 100, and 30% of one of 1,000. Equivalent axes can differ by as much. Four cases were repeated whole on finer meshes, which moved their gaps by under 1%.", "In the first 63 repeats in Quantum ESPRESSO, with other potentials, PBEsol's 1/ε differed by a median 3%. Soft crystals differed more: KTaO₃'s permittivity was about 330 here and 2,500 there, and BaO's 109 and 75.", "A doped cell is one arrangement, and not an average over them. So the arrangement, and the cell's shape, can decide the sign of a change, and of a trend with the share.", "The learned potential slightly favours polar forms. Of the first 135 cells that were searched again from another seed, two ended lower, by 1 and 4 meV per formula unit. "], "static_permittivity_along_a_b_c": {"r²SCAN+rVV10": [39.1, 34.2, 21.4], "PBEsol": [44.6, 36.4, 22.3], "LDA": [35.6, 31.4, 21.0]}, "mean_static_permittivity": {"r²SCAN+rVV10": 31.6, "PBEsol": 34.4, "LDA": 29.3}, "optical_permittivity_along_a_b_c": {"PBEsol on the r²SCAN+rVV10 structure": [5.67, 6.08, 5.73], "PBEsol": [5.63, 6.08, 5.71], "LDA": [5.68, 6.1, 5.73]}, "along a (the most polarisable axis in PBEsol)": {"static_permittivity's_numerical_range": {"r²SCAN+rVV10": [38.5, 39.7], "PBEsol": [43.7, 45.4], "LDA": [35.1, 36.1]}, "permittivity_between_fields_of_±1_MV_per_cm": {"r²SCAN+rVV10": 38.9, "PBEsol": 44.3, "LDA": 35.5}, "polarisation_gained_in_each_field_uC_per_cm2": {"r²SCAN+rVV10": [3.35, 3.35], "PBEsol": [3.83, 3.83], "LDA": [3.05, 3.05]}, "energy_stored_in_each_field_J_per_cm3": {"r²SCAN+rVV10": [1.67, 1.67], "PBEsol": [1.91, 1.91], "LDA": [1.52, 1.52]}}, "soft_mode_along_a_b_c_per_cm": {"r²SCAN+rVV10": [116, 273, 311], "PBEsol": [114, 260, 302], "LDA": [114, 272, 317]}, "its_share_of_the_ions'_permittivity": {"r²SCAN+rVV10": [0.13, 0.5, 0.21], "PBEsol": [0.15, 0.51, 0.25], "LDA": [0.12, 0.43, 0.2]}, "the_cell's_lowest_and_highest_optical_vibration_per_cm": {"PBEsol": [81, 910]}, "gap_eV": {"r²SCAN+rVV10": 3.04, "PBEsol": 2.61, "LDA": 2.65, "HSE06": 4.22, "dielectric-dependent hybrid": 4.23}, "dielectric-dependent_hybrid's_share_of_exact_exchange": 0.172, "space_group": {"r²SCAN+rVV10": "C2/m", "PBEsol": "C2/m", "LDA": "C2/m"}, "a_b_c_A": {"r²SCAN+rVV10": [3.805, 3.688, 9.81], "PBEsol": [3.814, 3.691, 9.816], "LDA": [3.775, 3.656, 9.75]}, "angles_deg": {"r²SCAN+rVV10": [90.0, 88.6, 90.0], "PBEsol": [90.0, 88.7, 90.0], "LDA": [90.0, 88.5, 90.0]}, "volume_per_formula_unit_A3": {"r²SCAN+rVV10": 34.4, "PBEsol": 34.54, "LDA": 33.62}, "mean_polar_shift_of_Ti_along_a_b_c_A": {"r²SCAN+rVV10": [0.0, 0.0, 0.0], "PBEsol": [0.0, 0.0, 0.0], "LDA": [0.0, 0.0, 0.0]}, "what_explains_them_in_r²SCAN+rVV10": {"by_element": {"Ti": {"mean_bond_A": 1.932, "shortest_bond_A": 1.794, "coordination": 5.7, "largest_shift_A": 0.27, "mean_PBEsol_born_charge_along_a_b_c_e": [5.8, 6.08, 5.51]}, "Ga": {"mean_bond_A": 1.903, "shortest_bond_A": 1.857, "coordination": 4.8, "largest_shift_A": 0.26, "mean_PBEsol_born_charge_along_a_b_c_e": [2.83, 4.02, 3.71]}, "O": {"largest_shift_A": 1.21, "mean_PBEsol_born_charge_along_a_b_c_e": [-2.77, -2.99, -2.72]}}, "framework's_bonds": {"ideal": 69, "lost": 1, "new": 0}, "cations_on_the_sites_beside_each_anion_vacancy": ["Ga Ti Ti"], "valence_edge": {"over_the_mean_potential_at_the_oxygen_cores_eV": 122.21, "elements'_shares": {"O": 0.96}}, "conduction_edge": {"over_the_mean_potential_at_the_oxygen_cores_eV": 125.25, "elements'_shares": {"Ti": 0.94, "O": 0.05}}}, "changes": {"from": "anatase TiO₂, stress-free", "1000 over the mean static permittivity": {"r²SCAN+rVV10": 10.7, "PBEsol": 9.8, "LDA": 11.7, "methods_agree_on_the_sign": "yes"}, "the permittivity between fields of ±1 MV/cm along the most polarisable axis": {"r²SCAN+rVV10": -18.4, "PBEsol": -18.3, "LDA": -17.6, "methods_agree_on_the_sign": "yes"}, "the gap, in eV": {"r²SCAN+rVV10": 0.49, "PBEsol": 0.47, "LDA": 0.54, "HSE06": 0.53, "dielectric-dependent hybrid": 0.73, "methods_agree_on_the_sign": "yes"}}, "r²SCAN+rVV10_structure": {"cell_A": [[7.61, 0.0, 0.094], [1.961, 5.531, 4.928], [1.961, -5.531, 4.928]], "fractional_positions": {"Ti": "0.0020 0.3350 0.6655; 0.9690 0.0223 0.0223; 0.0020 0.6655 0.3350; 0.5007 0.3200 0.6702; 0.3778 0.0892 0.4198; 0.5007 0.6702 0.3200; 0.3778 0.4198 0.0892; 0.4108 0.7325 0.7325; 0.8790 0.0845 0.4348; 0.8790 0.4348 0.0845", "Ga": "0.5272 0.0071 0.0071; 0.8526 0.7477 0.7477", "O": "0.1070 0.1403 0.4598; 0.1070 0.4598 0.1403; 0.4045 0.5274 0.8673; 0.2728 0.2949 0.6145; 0.4485 0.2054 0.8867; 0.6085 0.1133 0.4784; 0.4369 0.2113 0.2113; 0.4045 0.8673 0.5274; 0.2728 0.6145 0.2949; 0.1899 0.8774 0.8774; 0.4915 0.5347 0.5347; 0.6085 0.4784 0.1133; 0.4485 0.8867 0.2054; 0.9313 0.5494 0.8680; 0.7713 0.2764 0.6414; 0.9753 0.2273 0.8875; 0.8883 0.2201 0.2201; 0.9313 0.8680 0.5494; 0.7713 0.6414 0.2764; 0.7951 0.9444 0.9444; 0.9429 0.5435 0.5435; 0.5846 0.8103 0.8103; 0.9753 0.8875 0.2273"}}, "run_times": ["a search with the learned potential PET-MAD (35 atoms): 248 s on 16 vCPUs (AMD EPYC).", "a search with the learned potential PET-MAD (35 atoms): 246 s on 32 vCPUs (AMD EPYC).", "PBEsol relaxation in VASP, 3 runs (35 atoms): 332 to 551 s each on 32 vCPUs (AMD EPYC, Intel Xeon).", "PBEsol forces on displaced atoms in VASP, 6 runs (35 atoms): 1,418 to 2,318 s each on 32 vCPUs (AMD EPYC, Intel Xeon).", "r²SCAN+rVV10 relaxation in VASP, 2 runs (35 atoms): 1,044 to 2,133 s each on 32 vCPUs (AMD EPYC).", "PBEsol permittivity and Born charges by perturbation theory in VASP, 2 runs (35 atoms): 2,092 to 2,844 s each on 32 vCPUs (AMD EPYC).", "r²SCAN+rVV10 forces on displaced atoms in VASP, 6 runs (35 atoms): 948 to 1,943 s each on 32 vCPUs (AMD EPYC, Intel Xeon).", "r²SCAN+rVV10 forces on a crystal that slides across the grid in VASP, 2 runs (35 atoms): 381 to 1,307 s each on 16 vCPUs (AMD EPYC, Intel Xeon).", "r²SCAN+rVV10 relaxation under constant forces in VASP (35 atoms): 1,327 s on 32 vCPUs (AMD EPYC).", "r²SCAN+rVV10 levels on a fine mesh in VASP (35 atoms): 1,032 s on 32 vCPUs (AMD EPYC).", "PBEsol relaxation under constant forces in VASP (35 atoms): 331 s on 32 vCPUs (Intel Xeon).", "PBEsol levels on a fine mesh in VASP, 2 runs (35 atoms): 377 to 395 s each on 32 vCPUs (AMD EPYC).", "LDA relaxation in VASP (35 atoms): 633 s on 32 vCPUs (Intel Xeon).", "LDA forces on displaced atoms in VASP, 3 runs (35 atoms): 243 to 986 s each on 32 vCPUs (AMD EPYC, Intel Xeon).", "LDA permittivity and Born charges by perturbation theory in VASP (35 atoms): 2,336 s on 32 vCPUs (Intel Xeon).", "LDA relaxation under constant forces in VASP (35 atoms): 342 s on 32 vCPUs (Intel Xeon).", "LDA levels on a fine mesh in VASP (35 atoms): 321 s on 32 vCPUs (AMD EPYC).", "HSE06 single point in VASP (35 atoms): 746 s on 32 vCPUs (AMD EPYC).", "dielectric-dependent hybrid single point in VASP (35 atoms): 825 s on 32 vCPUs (AMD EPYC)."]}